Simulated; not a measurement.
{"formula": "Ca(BC4N4)2·3H2O", "space_group": "P-1", "property": "effective masses", "method": {"name": "r²SCAN+rVV10 without spin–orbit coupling or phonons, as the bare bands' conductivity masses, averaged over each edge's carriers at 300 K", "program": "The DFT code and BoltzTraP2 26.3.1"}, "notes": ["A carrier's mass is the harmonic mean over directions.", "The distance to the next band is the least at one k-point, among the states within 0.1 eV of the edge.", "A density-of-states mass gives the effective density of states at 300 K, and can lie under the conductivity mass where a band isn't parabolic.", "Values are capped at 50 mₑ. A heavier mass is only rough, and the interpolation's noise can make it far too light.", "Coordinates of k are in the reciprocal axes of the conventional cell.", "The remaining notes are on the crystal's structure and ground state.", "The gap in r²SCAN+rVV10 is typically 20 to 30% too narrow, by our tests."], "caution": "Some of these results are doubtful; see the notes after them.", "structure": {"cell": {"a": 9.094, "b": 9.715, "c": 10.219, "alpha": 70.4, "beta": 90.97, "gamma": 64.65}, "sites": [["Ca", "2i", 0.1236, 0.4207, 0.194], ["B", "2i", 0.2666, 0.8496, 0.844], ["B", "2i", 0.4471, 0.7783, 0.3598], ["C", "2i", 0.1735, 0.9529, 0.6846], ["C", "2i", 0.1799, 0.755, 0.9418], ["C", "2i", 0.2702, 0.9808, 0.9022], ["C", "2i", 0.3401, 0.9721, 0.2896], ["C", "2i", 0.3333, 0.699, 0.4298], ["C", "2i", 0.4066, 0.2634, 0.5238], ["C", "2i", 0.4486, 0.7262, 0.8423], ["C", "2i", 0.4777, 0.2997, 0.752], ["O", "2i", 0.049, 0.6886, 0.6906], ["O", "2i", 0, 0.6058, 0.3148], ["O", "2i", 0.1496, 0.3948, 0.9607], ["N", "2i", 0.1182, 0.0367, 0.5673], ["N", "2i", 0.1255, 0.6826, 0.0211], ["N", "2i", 0.2606, 0.0861, 0.9356], ["N", "2i", 0.2638, 0.1132, 0.2451], ["N", "2i", 0.2499, 0.6398, 0.4753], ["N", "2i", 0.3016, 0.294, 0.4379], ["N", "2i", 0.4205, 0.3642, 0.8281], ["N", "2i", 0.4187, 0.3537, 0.1674], ["H", "2i", 0.012, 0.2067, 0.3899], ["H", "2i", 0.0776, 0.2808, 0.7398], ["H", "2i", 0.0699, 0.6078, 0.3863], ["H", "2i", 0.1356, 0.6235, 0.6513], ["H", "2i", 0.1837, 0.281, 0.9705], ["H", "2i", 0.2404, 0.4138, 0.9231]], "relaxed_in": "r²SCAN+rVV10", "starting_structure": "a measured one from the Crystallography Open Database"}, "values": {"electron_mass_mₑ": 14, "electron_masses_by_direction_mₑ": {"at 7° from a": 8.8, "at 23° from the normal to the ac plane": 14, "at 18° from [011]": "over 50"}, "electron_mass_within_layers_mₑ": 11, "electron_density_of_states_mass_mₑ": 9.9, "effective_density_of_conduction_states_at_300_K_per_cm3": 7.9e+20, "conduction_bottom_at": "zone-boundary point k = (0.5, 0, 0)", "distance_to_the_next_conduction_band_eV": 0.01, "hole_mass_mₑ": "over 50", "hole_masses_by_direction_mₑ": {"at 3° from [01−1]": 21, "at 10° from [011]": "over 50", "at 10° from the normal to the bc plane": "over 50"}, "hole_mass_within_layers_mₑ": 41, "hole_density_of_states_mass_mₑ": 17, "effective_density_of_valence_states_at_300_K_per_cm3": 1.8e+21, "valence_top_at": "Γ", "distance_to_the_next_valence_band_eV": 0.01}, "ground_state": {"method": "r²SCAN+rVV10", "program": "dft", "energy_above_hull_meV_per_atom": 431, "magnetic_order": "none"}, "notes_on_the_results": {"notes": ["Electrons, whose edge lies at the zone-boundary point k = (0.5, 0, 0): 8.79 mₑ at 7° from a, 13.5 at 23° from the normal to the ac plane and 51 at 18° from [011], with a harmonic mean of 14.5. Within the layers the mass runs from 8.82 mₑ at 5° from a to 14.6 at 19° from [1−11], with a harmonic mean of 11.0. Their density-of-states mass, with all bands and valleys, is 9.94 mₑ. At the edge's own wavevector, the next band lies 0.08 eV higher. Among the states within 0.1 eV of the edge, that vertical distance falls to about 0.01 eV.", "The valence band comes within 0.02 eV of its top at the zone-boundary point k = (0.5, 0, 0) too.", "Holes, whose edge lies at Γ: 21.0 mₑ at 3° from [01−1], 320 at 10° from [011] and 970 at 10° from the normal to the bc plane, with a harmonic mean of 58. Within the layers the mass runs from 21.0 mₑ along [01−1] to 690 at 17° from the normal to the bc plane, with a harmonic mean of 40.8, or 29.6 with the heavier counted as 50. Their band comes within 0.02 eV of that edge at the zone-boundary point k = (0.5, 0, 0), where the gap counts as direct. Their density-of-states mass, with all bands and valleys, is 17.4 mₑ. At the edge's own wavevector, the next band lies 0.08 eV lower. Among the states within 0.1 eV of the edge, that vertical distance falls to about 0.01 eV.", "The remaining notes are on the crystal's structure and ground state.", "The crystal's relaxation moved far from the starting structure.", "Its volume ends 9% smaller than in the measured structure from which it began. The calculation leaves out thermal and zero-point expansion."], "on_the_method": {"known_error": "We have no test on bands as narrow as its electrons' and holes', whose masses depend strongly on the functional, and whose real carriers often hop as small polarons."}}, "run_times": {"this_property": ["r²SCAN+rVV10 single point with band energies, 4 runs (56 atoms, 18 k-points): from 31 s (bands at 42 k-points) to 1.9 min (bands at 320 k-points) on 16 vCPUs (AMD EPYC), summing to 5.1 min.", "BoltzTraP2, band interpolation and Boltzmann transport (56 atoms, 15 bands, 287 irreducible k-points): 4 s on 4 vCPUs (AMD EPYC).", "Together these used 82 vCPU-minutes."]}}